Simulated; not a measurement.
{"formula": "NaBa4Re3O12", "space_group": "Im-3m", "property": "relaxed structure and formation energy", "method": {"name": "r²SCAN", "program": "dft", "known_error": "On oxides and halides in our tests, it missed measured formation enthalpies by 0.07 eV per atom and volumes by 1% on average. Its competing phases and elements may have used any of our builds. Put on one zero, their energies agreed within 0.13 meV per atom in nine of ten, but about one magnetic run in fifty ended in another state."}, "notes": ["A learned potential took the relaxation's first steps, and DFT finished it. No distortion of lower symmetry was looked for, except any that an order of spins or orbitals brings, so the crystal may be unstable against one.", "The values with spin–orbit coupling rest on a further run, with no atom moved. All the others leave it out.", "The hull is built from a list of measured and predicted phases of these elements, in the same method. Most of those were relaxed by a learned potential and then loosely by DFT, which in a few left the potential's cell as it was.", "In our tests the cohesive energies of 22 transition metals missed by 0.4 eV per atom on average, and a compound carries its elements' errors in proportion.", "A label such as O1 counts that element's sites, in the structure's order.", "The formation energy is relative to bcc Na, bcc Ba, hcp Re and O₂ molecules.", "Our list of phases has no other structure of this formula, so none was compared."], "caution": "Some of these results are doubtful; see the notes after them.", "values": {"formation_energy_eV_per_atom": -2.398, "energy_above_hull_meV_per_atom": 54, "cohesive_energy_eV_per_atom": 5.7, "band_gap_eV": 0.63, "density_g_per_cm3": 8.14, "volume_Å3_per_atom": 13.5, "magnetic_order": "none", "formation_energy_with_spin_orbit_eV_per_atom": -2.397, "band_gap_with_spin_orbit_eV": 0.64, "dimensions_of_bonding": 3, "is_polar": false, "nearest_neighbours_Å": {"Re–O": 1.86, "Na–O": 2.21, "Ba–O": 2.88}, "neighbours": {"Na": "6 O at 2.21 Å [NaO₆ octahedron]", "Ba": "12 O at 2.88 Å [BaO₁₂ cuboctahedron]", "Re": "6 O (2 at 1.86 and 4 at 2.04 Å) [ReO₆ octahedron]", "O1": "2 Re at 2.04 Å (180° apart) and 4 Ba at 2.88 Å", "O2": "1 Re at 1.86 Å, 1 Na at 2.21 Å and 4 Ba at 2.88 Å"}, "shortest_distances_of_other_pairs_Å": {"Na–Ba": 3.53, "Ba–Re": 3.53}, "lowest_mixture_of_other_formulas": [{"formula": "BaReO3", "space_group": "C2/m", "share_of_atoms": 0.5, "formation_energy_eV_per_atom": -2.357, "structure_is_from": "our own calculations"}, {"formula": "NaBa2ReO6", "space_group": "Fm-3m", "share_of_atoms": 0.5, "formation_energy_eV_per_atom": -2.548, "structure_is_from": "the Materials Project"}], "energy_above_that_mixture_meV_per_atom": 54}, "structure": {"cell": {"a": 8.143}, "sites": [["Na", "2a", 0, 0, 0], ["Ba", "8c", 0.25, 0.25, 0.25], ["Re", "6b", 0, 0.5, 0.5], ["O", "12d", 0.25, 0, 0.5], ["O", "12e", 0.272, 0, 0]], "relaxed_in": "r²SCAN", "before_relaxation": {"source": "a calculated one from the Alexandria database", "space_group": "Im-3m", "cell": {"a": 8.24}, "sites": [["Na", "2a", 0, 0, 0], ["Ba", "8c", 0.25, 0.25, 0.25], ["Re", "6b", 0, 0.5, 0.5], ["O", "12d", 0.25, 0, 0.5], ["O", "12e", 0.271, 0, 0]]}}, "notes_on_the_results": {"notes": ["Through its 6 O, Na shares faces with 8 Ba, and corners with 6 Re. Through its 12 O, Ba shares faces with 2 Na, 6 Ba and 6 Re, and corners with 12 Ba. Through its 6 O, Re shares faces with 8 Ba, and corners with 2 Na and 4 Re (Re–O–Re 180°).", "No moments survive from a start with parallel spins.", "Whether the band gap is direct is left open, since the calculated cell is nearly 4 copies of a smaller one, whose bands it folds together.", "At its size, the gap in r²SCAN is typically 20 to 40% too narrow, by our tests, and can be under half the real one."]}, "run_times": {"relaxation_and_ground_state": ["The learned potential PET-MAD, first guess at the structure, which DFT may not use (20 atoms): 14 s on 4 vCPUs (AMD EPYC).", "r²SCAN single point, 3 runs (20 atoms): from 7 s (4×4×4 k-mesh) to 18 s (32 k-points, spin-polarised) on 4 vCPUs (Intel Xeon), summing to 42 s.", "r²SCAN relaxation (20 atoms, 4×4×4 k-mesh, 5 steps): 17 s on 4 vCPUs (Intel Xeon).", "r²SCAN single point with band energies, 2 runs (20 atoms, 5×5×5 k-mesh): 13 s (bands at 7 k-points) and 22 s (bands at 30 k-points) on 4 vCPUs (Intel Xeon).", "r²SCAN+SOC single point with band energies (20 atoms, 4×4×4 k-mesh, bands at 9 k-points): 18 s on 16 vCPUs (Intel Xeon).", "r²SCAN+SOC single point with band energies (20 atoms, 4×4×4 k-mesh, with a search for the band edges over many further k-points): 14 s on 16 vCPUs (Intel Xeon).", "Together these used 16 vCPU-minutes."]}}